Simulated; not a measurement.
{"formula": "BaCrSi4O10", "space_group": "P4/ncc", "property": "band gap and magnetic moments under pressure", "method": {"name": "r²SCAN+U (U = 1 eV on Cr), from cells of slightly less and more volume with the shape and atoms relaxed, at 0 K", "program": "dft", "known_error": "In our tests of r²SCAN on nine mostly stiff crystals without moments, the gap's dE/d ln V was on average 1.0 eV from the measured one and its dE/dP 7 meV per GPa, though a soft crystal's error per GPa can be many times that, and those tests say nothing of a magnet's slopes."}, "notes": ["The remaining notes are on the crystal's structure and ground state.", "In our tests on oxides, the gap in r²SCAN with a U missed measured ones by 0.5 eV on average, and was about as often too wide as too narrow.", "r²SCAN+U can choose the wrong magnetic order, or give one to a crystal that really has none."], "caution": "The crystal's structure or ground state is in some doubt; see the notes after the results.", "values": {"gap_slope_with_pressure_meV_per_GPa": -13.0, "gap_slope_with_log_volume_eV": 1.1, "least_direct_gap_slope_with_log_volume_eV": 1.1, "log_moment_slope_with_log_volume": 0.05, "hydrostatic_bulk_modulus_GPa": 84.6}, "structure": {"origin_choice": 2, "cell": {"a": 7.546, "c": 16.19}, "sites": [["Ba", "4b", 0.75, 0.25, 0], ["Cr", "4c", 0.25, 0.25, 0.0924], ["Si", "16g", 0.0174, 0.0664, 0.3456], ["O", "8f", 0.5285, 0.4715, 0.25], ["O", "16g", 0.0035, 0.2206, 0.8631], ["O", "16g", 0.0235, 0.1139, 0.0903]], "relaxed_in": "r²SCAN+U (U = 1 eV on Cr)", "starting_structure": "a measured one from the Crystallography Open Database"}, "ground_state": {"method": "r²SCAN+U", "program": "dft", "energy_above_hull_meV_per_atom": 6, "band_gap_eV": 3.17, "magnetic_order": "antiferromagnetic", "kind_of_order_is_decided_in_this_method": false}, "notes_on_the_results": {"notes": ["With 2% less and more volume (steps of 0.02 in ln V), and the shape and atoms relaxed, in the same magnetic order, the pressure changes by +1.77 and −1.61 GPa, which is a bulk modulus of 84.6 GPa. Each 1% of volume changes a by 0.15% and c by 0.70%.", "The r²SCAN+U gap changes by −25 meV when squeezed and by +19 meV when stretched, so dE/d ln V is 1.10 eV and dE/dP is −13.0 meV per GPa.", "The gap stays direct, so the least direct gap has nearly the same slope.", "The integral of the spin density's size, which is 0.26 μB per atom, changes by −0.09% when squeezed and by +0.10% when stretched, so d ln m/d ln V is 0.05.", "The remaining notes are on the crystal's structure and ground state.", "The magnetic order is undecided, since the lowest states are too close to rank with confidence.", "The gap depends on the order: in r²SCAN+U and on the same k-points, another state, with a net moment of 4.0 μB per formula unit, has a gap that is 0.21 eV narrower."]}, "run_times": {"this_property": ["r²SCAN+U relaxation in a fixed cell, 5 runs (64 atoms, 75 k-points, spin-polarised): from 97 s (1 step) to 5.6 min (5 steps) on 16 vCPUs (AMD EPYC), summing to 17 min.", "r²SCAN+U single point with band energies, 3 runs (64 atoms, 75 k-points, spin-polarised): from 92 s (bands at 18 k-points) to 2.1 min (bands at 20 k-points) on 16 vCPUs (AMD EPYC), summing to 5.4 min.", "Together these used 5.9 vCPU-hours."]}}